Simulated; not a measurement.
{"formula": "SrLaAuS3", "space_group": "Cmcm", "property": "refractive index and optical absorption", "method": {"name": "r²SCAN by independent particles, moved to HSE06's gap, without excitons, local fields, phonons or spin–orbit coupling", "program": "dft", "known_error": "In our tests on 54 crystals with direct gaps over 1.2 eV, it missed the refractive index measured below the gap by 3% on average, while Abbe numbers were about a quarter too high, and absorption near the edge was often only half the measured."}, "notes": ["If p, d or f levels of Au form a band edge, spin–orbit coupling mixes them, which can shrink the spread between polarisations. r²SCAN misplaces the f levels of La, so the transitions from or to them are unreliable.", "The onsets share the error of HSE06's gap. In our tests on 150 semiconductors to which it gave 1 to 4 eV, HSE06 missed the measured gap by 0.3 eV on average, and was up to about 1 eV too narrow in ionic ones.", "The remaining notes are on the crystal's structure and ground state.", "The gap in r²SCAN is typically 20 to 30% too narrow, by our tests."], "caution": "Some of these results are doubtful; see the notes after them.", "structure": {"cell": {"a": 4.126, "b": 13.342, "c": 10.78}, "sites": [["Sr", "4c", 0, 0.2474, 0.25], ["La", "4a", 0, 0, 0], ["Au", "4c", 0, 0.5282, 0.25], ["S", "4c", 0, 0.9107, 0.25], ["S", "8f", 0, 0.3559, 0.569]], "relaxed_in": "r²SCAN", "starting_structure": "a calculated one from the Open Quantum Materials Database"}, "values": {"refractive_index_at_long_wavelengths": 2.52, "electronic_permittivity": 6.34, "refractive_index_at_589_nm": 2.71, "refractive_index_at_589_nm_by_polarisation": {"along a": 2.75, "along b": 2.67, "along c": 2.71}, "birefringence_at_long_wavelengths": 0.059, "birefringence_at_589_nm": 0.078, "abbe_number": null, "onset_of_direct_absorption_at_1_per_μm_eV": 2.59, "onset_above_band_gap_eV": 0.07, "onset_of_direct_absorption_at_10_per_μm_eV": 3.3, "direct_absorption_at_589_nm_per_μm": 0, "efficiency_of_an_ideal_solar_cell_0.5_μm_thick_by_direct_absorption_percent": 10.4}, "ground_state": {"method": "r²SCAN", "program": "dft", "energy_above_hull_meV_per_atom": 77, "magnetic_order": "none"}, "notes_on_the_results": {"notes": ["Every transition is moved up by 0.55 eV, which makes the least direct gap 2.52 eV, as in HSE06. That is also its band gap.", "The transition across r²SCAN's least direct gap, at Γ, is allowed: its Kane energy 2|p|²/m is 1.50 eV, as a mean over polarisations (4.5 along a, 0.00 along b and 0.00 along c). Another strong transition lies only 0.04 eV higher, and isn't counted.", "Some polarisation reaches 1 per μm at 2.55 eV, and at 2.68 eV all of them do, a spread of 0.14 eV. By axis, it is first reached at 2.55 eV along a, 2.68 eV along b and 2.59 eV along c.", "Up to 10 eV, the mean ε₂, smoothed, has peaks of 9.1 at 4.3 eV and 7.6 at 7.8 eV.", "The mean index rises by 0.2268 from 656 to 486 nm, for an Abbe number of 7.5, which doesn't count, since the crystal absorbs at or near those wavelengths.", "Sunlight (AM1.5G) offers 5.9 mA/cm² above the band gap of 2.52 eV, of which a film 500 nm thick on a mirror, with no reflection at its front, absorbs 5.1. With only the radiative loss of a perfect absorber with that gap, a film's efficiency would be 10.4%.", "Spin–orbit coupling, which is left out, narrows the least direct gap by 0.06 eV, and may move the onsets by as much."]}, "run_times": {"this_property": ["HSE06 single point with band energies (12 atoms, 48 k-points, bands at 1 k-point): 32 s on 16 vCPUs (AMD EPYC).", "r²SCAN single point with independent-particle optics, 2 runs (12 atoms, 81 k-points): 25 s (1 k-point for the optics, 56 empty bands) and 12 min (89 empty bands) on 4 vCPUs (AMD EPYC).", "Together these used 60 vCPU-minutes."]}}